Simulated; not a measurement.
{"series": "A free film of a compound in the phase polar orthorhombic (Pca2₁) with (111) faces, 4 layers of cations thick, at its crystal's own lattice, with 1 × (OH⁻ added on the polarisation's positive face and H⁺ added on its negative one) in the cell", "what_changes": "the compound", "about": "These values are gathered from the members' own records, and the series may have further members that aren't given here. A pair of members is compared in the methods that have both. The methods disagree on it if two put it in opposite orders, each by more than any stated margin, and it's otherwise too close to tell if one is within that margin. Signs are counted likewise. A percentage is null where the mean size is within the margin. Agreement between methods doesn't show that they're right.", "quantities": [{"quantity": "the mean surface energy of its two faces, against free H2O at 0 K, in J/m²", "methods_and_checks": ["Single points, in VASP unless another code is named, on r²SCAN+rVV10 structures that the learned potential PET-MAD searched, at 0 K with static nuclei. One-shot HSE06 is HSE06's energy and levels on r²SCAN+rVV10's orbitals, without self-consistency. It hasn't been checked against measurements. A search with twice the effort, from another seed, found a lower form, by over 0.02 J/m², in 3 of 34 films with an ending or moved ions that keep their phase. The largest gain was 0.09 J/m², or 8% of their mean surface energy. The records give the forms so found, but a film with no such start may have missed as much."], "members": [{"member": "HfO2", "r²SCAN+rVV10": 1.281, "r²SCAN": 1.06, "PBEsol": 0.998, "LDA": 1.169, "one-shot HSE06": 0.973}, {"member": "ZrO2", "r²SCAN+rVV10": 1.165, "r²SCAN": 0.963, "PBEsol": 0.931, "LDA": 1.096, "one-shot HSE06": 0.914}, {"member": "Hf0.5Zr0.5O2", "r²SCAN+rVV10": 1.222, "r²SCAN": 1.011, "PBEsol": 0.965, "LDA": 1.134, "one-shot HSE06": 0.945}], "agreement": {"margin": 0.02, "all methods": {"on_each_member's_sign": {"agree": 3, "disagree": 0}, "on_each_pair's_order": {"agree": 3, "disagree": 0}}, "r²SCAN against r²SCAN+rVV10": {"on_each_member's_sign": {"agree": 3, "disagree": 0}, "on_each_pair's_order": {"agree": 3, "disagree": 0}, "mean_difference": -0.211, "mean_absolute_difference_as_percent_of_the_mean_size": 17.3, "mean_absolute_difference_in_changes_between_members_as_percent_of_their_mean_size": 16.4}, "PBEsol against r²SCAN+rVV10": {"on_each_member's_sign": {"agree": 3, "disagree": 0}, "on_each_pair's_order": {"agree": 3, "disagree": 0}, "mean_difference": -0.258, "mean_absolute_difference_as_percent_of_the_mean_size": 21.1, "mean_absolute_difference_in_changes_between_members_as_percent_of_their_mean_size": 42.2}, "LDA against r²SCAN+rVV10": {"on_each_member's_sign": {"agree": 3, "disagree": 0}, "on_each_pair's_order": {"agree": 3, "disagree": 0}, "mean_difference": -0.0897, "mean_absolute_difference_as_percent_of_the_mean_size": 7.3, "mean_absolute_difference_in_changes_between_members_as_percent_of_their_mean_size": 37.1}, "one-shot HSE06 against r²SCAN+rVV10": {"on_each_member's_sign": {"agree": 3, "disagree": 0}, "on_each_pair's_order": {"agree": 3, "disagree": 0}, "mean_difference": -0.279, "mean_absolute_difference_as_percent_of_the_mean_size": 22.8, "mean_absolute_difference_in_changes_between_members_as_percent_of_their_mean_size": 49.1}}}, {"quantity": "the film's energy over the compound's usual crystal, against free H2O at 0 K, in meV per cation", "methods_and_checks": ["Single points, in VASP unless another code is named, on r²SCAN+rVV10 structures that the learned potential PET-MAD searched, at 0 K with static nuclei. One-shot HSE06 is HSE06's energy and levels on r²SCAN+rVV10's orbitals, without self-consistency. It hasn't been checked against measurements. A search with twice the effort, from another seed, found a lower form, by over 0.02 J/m², in 3 of 34 films with an ending or moved ions that keep their phase. The largest gain was 0.09 J/m², or 8% of their mean surface energy. The records give the forms so found, but a film with no such start may have missed as much."], "members": [{"member": "HfO2", "r²SCAN+rVV10": 493.8, "r²SCAN": 433.0, "PBEsol": 409.9, "LDA": 458.4, "one-shot HSE06": 413.0}, {"member": "ZrO2", "r²SCAN+rVV10": 450.8, "r²SCAN": 393.9, "PBEsol": 384.7, "LDA": 431.5, "one-shot HSE06": 388.7}, {"member": "Hf0.5Zr0.5O2", "r²SCAN+rVV10": 471.5, "r²SCAN": 412.5, "PBEsol": 396.8, "LDA": 444.9, "one-shot HSE06": 400.7}], "agreement": {"margin": 3.0, "all methods": {"on_each_member's_sign": {"agree": 3, "disagree": 0}, "on_each_pair's_order": {"agree": 3, "disagree": 0}}, "r²SCAN against r²SCAN+rVV10": {"on_each_member's_sign": {"agree": 3, "disagree": 0}, "on_each_pair's_order": {"agree": 3, "disagree": 0}, "mean_difference": -58.9, "mean_absolute_difference_as_percent_of_the_mean_size": 12.5, "mean_absolute_difference_in_changes_between_members_as_percent_of_their_mean_size": 9.1}, "PBEsol against r²SCAN+rVV10": {"on_each_member's_sign": {"agree": 3, "disagree": 0}, "on_each_pair's_order": {"agree": 3, "disagree": 0}, "mean_difference": -74.9, "mean_absolute_difference_as_percent_of_the_mean_size": 15.9, "mean_absolute_difference_in_changes_between_members_as_percent_of_their_mean_size": 41.4}, "LDA against r²SCAN+rVV10": {"on_each_member's_sign": {"agree": 3, "disagree": 0}, "on_each_pair's_order": {"agree": 3, "disagree": 0}, "mean_difference": -27.1, "mean_absolute_difference_as_percent_of_the_mean_size": 5.7, "mean_absolute_difference_in_changes_between_members_as_percent_of_their_mean_size": 37.4}, "one-shot HSE06 against r²SCAN+rVV10": {"on_each_member's_sign": {"agree": 3, "disagree": 0}, "on_each_pair's_order": {"agree": 3, "disagree": 0}, "mean_difference": -71.2, "mean_absolute_difference_as_percent_of_the_mean_size": 15.1, "mean_absolute_difference_in_changes_between_members_as_percent_of_their_mean_size": 43.5}}}, {"quantity": "the film's gap, in eV", "methods_and_checks": ["Single points, in VASP unless another code is named, on r²SCAN+rVV10 structures that the learned potential PET-MAD searched, at 0 K with static nuclei. One-shot HSE06 is HSE06's energy and levels on r²SCAN+rVV10's orbitals, without self-consistency. The crystals' ionisation energies in HSE06, one-shot or self-consistent, against 9 from photoemission on oxides and GaN: 7% off on average (our mark is 10%), and 3 are too large in size; the changes between them are 71% off (mark 50%), and 24 of 27 go the right way. This missed our marks. A search with twice the effort, from another seed, found a lower form, by over 0.02 J/m², in 3 of 34 films with an ending or moved ions that keep their phase. The largest gain was 0.09 J/m², or 8% of their mean surface energy. The records give the forms so found, but a film with no such start may have missed as much. With hydrogen on the faces, the levels depend on which of several nearly tied arrangements is lowest. In 33 of our first 94 watered films with several forms, those within 0.1 eV of each other differed by over 0.5 eV in the vacuum's step, and by up to 1.9 eV, or 30% of an ionisation energy. One-shot gaps are wider than self-consistent ones by 10% in TiO2, 32% in CeO2, and within 5% of them in our other compounds that had both."], "members": [{"member": "HfO2", "r²SCAN+rVV10": 4.45, "one-shot HSE06": 5.69}, {"member": "ZrO2", "r²SCAN+rVV10": 4.11, "one-shot HSE06": 5.33}, {"member": "Hf0.5Zr0.5O2", "r²SCAN+rVV10": 4.2, "one-shot HSE06": 5.44}], "agreement": {"margin": 0.05, "one-shot HSE06 against r²SCAN+rVV10": {"on_each_member's_sign": {"agree": 3, "disagree": 0}, "on_each_pair's_order": {"agree": 3, "disagree": 0}, "mean_difference": 1.23, "mean_absolute_difference_as_percent_of_the_mean_size": 29.0, "mean_absolute_difference_in_changes_between_members_as_percent_of_their_mean_size": 5.9}}}, {"quantity": "the crystal's ionisation energy through the film's faces, as their mean, in eV", "methods_and_checks": ["Single points, in VASP unless another code is named, on r²SCAN+rVV10 structures that the learned potential PET-MAD searched, at 0 K with static nuclei. One-shot HSE06 is HSE06's energy and levels on r²SCAN+rVV10's orbitals, without self-consistency. The crystals' ionisation energies in HSE06, one-shot or self-consistent, against 9 from photoemission on oxides and GaN: 7% off on average (our mark is 10%), and 3 are too large in size; the changes between them are 71% off (mark 50%), and 24 of 27 go the right way. This missed our marks. A search with twice the effort, from another seed, found a lower form, by over 0.02 J/m², in 3 of 34 films with an ending or moved ions that keep their phase. The largest gain was 0.09 J/m², or 8% of their mean surface energy. The records give the forms so found, but a film with no such start may have missed as much. With hydrogen on the faces, the levels depend on which of several nearly tied arrangements is lowest. In 33 of our first 94 watered films with several forms, those within 0.1 eV of each other differed by over 0.5 eV in the vacuum's step, and by up to 1.9 eV, or 30% of an ionisation energy. One-shot gaps are wider than self-consistent ones by 10% in TiO2, 32% in CeO2, and within 5% of them in our other compounds that had both."], "members": [{"member": "HfO2", "r²SCAN+rVV10": 6.81, "one-shot HSE06": 7.56}, {"member": "ZrO2", "r²SCAN+rVV10": 6.7, "one-shot HSE06": 7.45}, {"member": "Hf0.5Zr0.5O2", "r²SCAN+rVV10": 6.74, "one-shot HSE06": 7.49}], "agreement": {"margin": 0.05, "one-shot HSE06 against r²SCAN+rVV10": {"on_each_member's_sign": {"agree": 3, "disagree": 0}, "on_each_pair's_order": {"agree": 2, "disagree": 0, "too_close_to_tell": 1}, "mean_difference": 0.75, "mean_absolute_difference_as_percent_of_the_mean_size": 11.1, "mean_absolute_difference_in_changes_between_members_as_percent_of_their_mean_size": 0.0}}}, {"quantity": "the energy of the change from the bare film, against free H2O at 0 K, in eV for each pair of charges", "methods_and_checks": ["Single points, in VASP unless another code is named, on r²SCAN+rVV10 structures that the learned potential PET-MAD searched, at 0 K with static nuclei. One-shot HSE06 is HSE06's energy and levels on r²SCAN+rVV10's orbitals, without self-consistency. It hasn't been checked against measurements. A search with twice the effort, from another seed, found a lower form, by over 0.02 J/m², in 3 of 34 films with an ending or moved ions that keep their phase. The largest gain was 0.09 J/m², or 8% of their mean surface energy. The records give the forms so found, but a film with no such start may have missed as much."], "members": [{"member": "HfO2", "r²SCAN+rVV10": -2.477, "r²SCAN": -2.274, "PBEsol": -2.172, "LDA": -2.596, "one-shot HSE06": -1.97}, {"member": "ZrO2", "r²SCAN+rVV10": -2.233, "r²SCAN": -2.033, "PBEsol": -1.888, "LDA": -2.327, "one-shot HSE06": -1.741}, {"member": "Hf0.5Zr0.5O2", "r²SCAN+rVV10": -2.31, "r²SCAN": -2.116, "PBEsol": -2.023, "LDA": -2.429, "one-shot HSE06": -1.835}], "agreement": {"margin": 0.03, "all methods": {"on_each_member's_sign": {"agree": 3, "disagree": 0}, "on_each_pair's_order": {"agree": 3, "disagree": 0}}, "r²SCAN against r²SCAN+rVV10": {"on_each_member's_sign": {"agree": 3, "disagree": 0}, "on_each_pair's_order": {"agree": 3, "disagree": 0}, "mean_difference": 0.199, "mean_absolute_difference_as_percent_of_the_mean_size": 8.5, "mean_absolute_difference_in_changes_between_members_as_percent_of_their_mean_size": 3.7}, "PBEsol against r²SCAN+rVV10": {"on_each_member's_sign": {"agree": 3, "disagree": 0}, "on_each_pair's_order": {"agree": 3, "disagree": 0}, "mean_difference": 0.312, "mean_absolute_difference_as_percent_of_the_mean_size": 13.3, "mean_absolute_difference_in_changes_between_members_as_percent_of_their_mean_size": 23.8}, "LDA against r²SCAN+rVV10": {"on_each_member's_sign": {"agree": 3, "disagree": 0}, "on_each_pair's_order": {"agree": 3, "disagree": 0}, "mean_difference": -0.111, "mean_absolute_difference_as_percent_of_the_mean_size": 4.7, "mean_absolute_difference_in_changes_between_members_as_percent_of_their_mean_size": 10.2}, "one-shot HSE06 against r²SCAN+rVV10": {"on_each_member's_sign": {"agree": 3, "disagree": 0}, "on_each_pair's_order": {"agree": 3, "disagree": 0}, "mean_difference": 0.491, "mean_absolute_difference_as_percent_of_the_mean_size": 21.0, "mean_absolute_difference_in_changes_between_members_as_percent_of_their_mean_size": 13.1}}}, {"quantity": "the mean surface stress, in N/m", "methods_and_checks": ["Single points, in VASP unless another code is named, on r²SCAN+rVV10 structures that the learned potential PET-MAD searched, at 0 K with static nuclei. One-shot HSE06 is HSE06's energy and levels on r²SCAN+rVV10's orbitals, without self-consistency. It hasn't been checked against measurements. A search with twice the effort, from another seed, found a lower form, by over 0.02 J/m², in 3 of 34 films with an ending or moved ions that keep their phase. The largest gain was 0.09 J/m², or 8% of their mean surface energy. The records give the forms so found, but a film with no such start may have missed as much."], "members": [{"member": "HfO2", "r²SCAN+rVV10": 4.23}, {"member": "ZrO2", "r²SCAN+rVV10": 3.86}, {"member": "Hf0.5Zr0.5O2", "r²SCAN+rVV10": 4.09}]}, {"quantity": "the vacuum's level beside the polarisation's negative face, over that beside its positive one, in eV", "methods_and_checks": ["Single points, in VASP unless another code is named, on r²SCAN+rVV10 structures that the learned potential PET-MAD searched, at 0 K with static nuclei. One-shot HSE06 is HSE06's energy and levels on r²SCAN+rVV10's orbitals, without self-consistency. It hasn't been checked against measurements. A search with twice the effort, from another seed, found a lower form, by over 0.02 J/m², in 3 of 34 films with an ending or moved ions that keep their phase. The largest gain was 0.09 J/m², or 8% of their mean surface energy. The records give the forms so found, but a film with no such start may have missed as much. With hydrogen on the faces, the levels depend on which of several nearly tied arrangements is lowest. In 33 of our first 94 watered films with several forms, those within 0.1 eV of each other differed by over 0.5 eV in the vacuum's step, and by up to 1.9 eV, or 30% of an ionisation energy."], "members": [{"member": "HfO2", "r²SCAN+rVV10": -0.43, "r²SCAN": -0.43, "PBEsol": -0.41, "LDA": -0.4}, {"member": "ZrO2", "r²SCAN+rVV10": -0.34, "r²SCAN": -0.34, "PBEsol": -0.32, "LDA": -0.32}, {"member": "Hf0.5Zr0.5O2", "r²SCAN+rVV10": -0.47, "r²SCAN": -0.47, "PBEsol": -0.44, "LDA": -0.43}], "agreement": {"margin": 0.05, "all methods": {"on_each_member's_sign": {"agree": 3, "disagree": 0}, "on_each_pair's_order": {"agree": 2, "disagree": 0, "too_close_to_tell": 1}}, "r²SCAN against r²SCAN+rVV10": {"on_each_member's_sign": {"agree": 3, "disagree": 0}, "on_each_pair's_order": {"agree": 2, "disagree": 0, "too_close_to_tell": 1}, "mean_difference": 0.0, "mean_absolute_difference_as_percent_of_the_mean_size": 0.0, "mean_absolute_difference_in_changes_between_members_as_percent_of_their_mean_size": 0.0}, "PBEsol against r²SCAN+rVV10": {"on_each_member's_sign": {"agree": 3, "disagree": 0}, "on_each_pair's_order": {"agree": 2, "disagree": 0, "too_close_to_tell": 1}, "mean_difference": 0.0233, "mean_absolute_difference_as_percent_of_the_mean_size": 5.6, "mean_absolute_difference_in_changes_between_members_as_percent_of_their_mean_size": 7.7}, "LDA against r²SCAN+rVV10": {"on_each_member's_sign": {"agree": 3, "disagree": 0}, "on_each_pair's_order": {"agree": 2, "disagree": 0, "too_close_to_tell": 1}, "mean_difference": 0.03, "mean_absolute_difference_as_percent_of_the_mean_size": 7.3, "mean_absolute_difference_in_changes_between_members_as_percent_of_their_mean_size": 15.4}}}, {"quantity": "the polar shift in the film's middle, as a percentage of the crystal's", "methods_and_checks": ["Single points, in VASP unless another code is named, on r²SCAN+rVV10 structures that the learned potential PET-MAD searched, at 0 K with static nuclei. One-shot HSE06 is HSE06's energy and levels on r²SCAN+rVV10's orbitals, without self-consistency. It hasn't been checked against measurements. A search with twice the effort, from another seed, found a lower form, by over 0.02 J/m², in 3 of 34 films with an ending or moved ions that keep their phase. The largest gain was 0.09 J/m², or 8% of their mean surface energy. The records give the forms so found, but a film with no such start may have missed as much. With hydrogen on the faces, the levels depend on which of several nearly tied arrangements is lowest. In 33 of our first 94 watered films with several forms, those within 0.1 eV of each other differed by over 0.5 eV in the vacuum's step, and by up to 1.9 eV, or 30% of an ionisation energy."], "members": [{"member": "HfO2", "r²SCAN+rVV10": 103.0}, {"member": "ZrO2", "r²SCAN+rVV10": 103.0}, {"member": "Hf0.5Zr0.5O2", "r²SCAN+rVV10": 104.0}]}]}